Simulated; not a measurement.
{"formula": "C14H8ClCuN4", "space_group": "P2/c", "property": "band gap", "method": {"name": "HSE06, without phonons or spin–orbit coupling, but for the values that name the coupling", "program": "dft", "known_error": "In our tests on 80 compounds of Cu or Ag, HSE06 missed the measured gap by 0.35 eV on average, and was usually too narrow."}, "notes": ["Coordinates of k are in the reciprocal axes of the conventional cell.", "The remaining notes are on the crystal's structure and ground state.", "r²SCAN binds monovalent Cu in halides too weakly against divalent Cu and the metal, by 0.3 to 0.5 eV for each Cu atom in our tests against measurement. So it makes the real CuCl, CuBr and CuI unstable, and halides with less Cu too stable."], "structure": {"cell": {"a": 3.651, "b": 12.042, "c": 12.804, "beta": 93.16}, "sites": [["Cu", "2e", 0, 0.0066, 0.25], ["C", "4g", 0.0661, 0.2337, 0.198], ["C", "4g", 0.0776, 0.4379, 0.2006], ["C", "4g", 0.0795, 0.3737, 0.7015], ["C", "4g", 0.1484, 0.334, 0.1483], ["C", "4g", 0.2344, 0.131, 0.0571], ["C", "4g", 0.2889, 0.329, 0.0488], ["C", "4g", 0.3324, 0.2261, 0.0034], ["N", "4g", 0.1029, 0.1333, 0.1521], ["N", "4g", 0.1574, 0.4665, 0.6525], ["H", "4g", 0.1426, 0.2954, 0.6646], ["H", "4g", 0.2601, 0.0496, 0.022], ["H", "4g", 0.3571, 0.4049, 0.0088], ["H", "4g", 0.4339, 0.2167, 0.9259], ["Cl", "2f", 0.5, 0.8934, 0.25]], "relaxed_in": "r²SCAN+rVV10", "starting_structure": "a measured one from the Crystallography Open Database"}, "values": {"band_gap_eV": 1.46, "gap_type": "indirect", "valence_top_at": "Γ", "conduction_bottom_at": "zone-boundary point k = (0.5, 0, 0)", "least_direct_gap_eV": 1.82, "least_direct_gap_at": "Γ", "band_gap_with_spin_orbit_eV": 1.45}, "ground_state": {"method": "r²SCAN+rVV10", "program": "dft", "energy_above_hull_meV_per_atom": 221, "band_gap_eV": 0.46, "magnetic_order": "none"}, "notes_on_the_results": {"notes": ["The gap with spin–orbit coupling is HSE06's, less the 0.01 eV that the coupling takes from the gap in r²SCAN on this structure.", "The remaining notes are on the crystal's structure and ground state.", "Its volume ends 5% smaller than in the measured structure from which it began. The calculation leaves out thermal and zero-point expansion."]}, "run_times": {"this_property": ["HSE06 single point with band energies (56 atoms, 32 k-points, bands at 6 k-points): 79 s on 32 vCPUs (AMD EPYC).", "r²SCAN single point, 2 runs (56 atoms): 9 s (16 k-points) and 20 s (90 k-points) on 16 vCPUs (AMD EPYC).", "r²SCAN single point with band energies, 3 runs (56 atoms, 40 k-points): from 17 s (bands at 26 k-points) to 31 s (bands at 104 k-points) on 16 vCPUs (AMD EPYC), summing to 71 s.", "r²SCAN+SOC single point with band energies (56 atoms, 32 k-points, with a search for the band edges over many further k-points): 41 s on 16 vCPUs (AMD EPYC).", "Together these used 80 vCPU-minutes.", "Of these, the runs added for a study of the band edges with spin–orbit coupling (methods run: r²SCAN, r²SCAN+SOC) used 38 vCPU-minutes.", "A calculation may also rest on runs that weren't added for it."]}}